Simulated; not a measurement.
{"step": "CH3O* + NH3* → CH3OH* + NH2*", "face": "HfN(100)", "about": "Part of a network of reactions for the thermal atomic layer deposition of HfN on itself. The slab was cut from the crystal at rev-vdW-DF2's lattice (a = 4.529 Å), and is 6.9 Å thick, with its lowest 50% of atoms held and Hf and N outermost. In rev-vdW-DF2 it had the lowest surface energy of 6 endings with the film's own formula, of 6 low-index faces that aren't polar, each in its smallest cell. In rev-vdW-DF2's tests of this slab with Cl, CO and an adatom, a finer k-mesh than the energies' moved an energy of adsorption by up to 0.02 eV (1.1%), a wider cell (where the site was the same) by 0.01 eV (0.6%), and more held layers by 0.07 eV (3.0%), where the percentages are of those energies' mean size. Its low work function can bring the program's warning of density in the vacuum, but 7.5 Å more vacuum moved the energies of NH₃, NH₂ and Br by at most 0.001 eV (0.1% of their binding). Vibrations are taken on a rigid slab, so by the reduced mass the stretch of a bond to one of its N, other than H's, can be a quarter or more too low.", "method": "Plane-wave PAW DFT in our DFT code. rev-vdW-DF2 made the structures and vibrations, from starts that learned potentials proposed, and r²SCAN+rVV10, optB88-vdW and RPBE are single points on those structures. optB88-vdW is close kin to rev-vdW-DF2, so their agreement shows little, and RPBE has no dispersion, so it binds large fragments too weakly. A star marks what is adsorbed. Each fragment is alone in its cell on a clean face, where a film that grows is crowded and rough. Energies are electronic, with no zero-point energy unless they say so. The slab is Hf40N40, with its lowest 40 atoms held, in a cell of 1.03 nm² by 25 Å, with a dipole correction. Its k-mesh is 2×2 shifted for structures and 3×3 for energies, which are extrapolated from a Gaussian smearing of 0.2 eV. Each energy had a search for lower electronic states. rev-vdW-DF2's also tested for a magnet, and the other methods have spin only where it found one. Wavenumbers are with the slab held still, so by the reduced mass the stretch of a bond to one of its atoms is too low, by up to about half where that atom is much the lighter. Reactants and products are each at their lowest found, and apart, from runs that aren't among those timed here. Atoms count as bonded within 1.22 times the sum of their covalent radii plus 0.1 Å, and hollows of different stacking aren't told apart.", "search": "The learned potential PET-MAD began 18 scans and 40 guesses with the bonds half made, and refined the lowest, which it also tried at 24 other places. Another learned potential climbed from 32 copies of the lowest tops. DFT tried 2 of the lowest paths, and a lower one may exist. Moves between sites and conformers are taken to be faster than the step. One calculator jumped between all these structures, which is the likely cause of any warning on its trajectory's energy.", "known_errors": ["Against 15 barriers of small molecules on Ru, Rh, Ir and NiAl, derived from measurements (three are those of functionals that match molecular beams, one of them RPBE), the mean absolute error was 0.41 eV (46% of the mean size) in rev-vdW-DF2, 0.50 (55%) in r²SCAN+rVV10, 0.35 (39%) in optB88-vdW and 0.16 (18%) in RPBE. On average rev-vdW-DF2 put the 7 from the gas 0.56 eV (77%) too low, the 5 splittings on the surface 0.29 eV (31%) too low and the 3 recombinations 0.28 eV (22%) too high. In rev-vdW-DF2, 29 differences between them of over 0.2 eV (0.87 on average) were 58% off, and 86% had the right sign. So rev-vdW-DF2 missed our pass mark (0.2 eV and 25%, with differences under 50% off and 85% right in sign). RPBE met it. Trends between faces are barely tested. No measured case had a halogen, a precursor or a large ligand, or was on Mo or a silicide.", "A random 162 steps were searched again on PET-MAD alone, about three times as hard and from another seed. In rev-vdW-DF2 its top was over 0.1 eV lower (about 14% of a typical barrier) in 24, and that much higher in 11. Only 10 of the lower ones were converged saddles that lead to the products, and those were at most 0.5 eV lower.", "As a test of the program alone, VASP made r²SCAN+rVV10 single points on the same structures for 1099 steps of smaller fragments without spin. Its barriers differed from our DFT code's by a mean 0.004 eV (0.6% of their mean size), and by at most 0.03."], "outcome": "The top is a saddle that was converged on DFT's forces, with a negative curvature along its mode. DFT relaxations from its two sides gave the structures before and after it. Those could stop at 0.05 eV/Å, so either may be a shelf and no true minimum.", "top_above_the_reactants_eV": {"rev-vdW-DF2": 1.03, "r²SCAN+rVV10": 1.04, "optB88-vdW": 1.02, "RPBE": 1.09, "range": "0.07 eV, 7% of their mean size (0.02 eV without RPBE)"}, "reaction_energy_eV": {"rev-vdW-DF2": 0.95, "r²SCAN+rVV10": 0.97, "optB88-vdW": 0.97, "RPBE": 1.13, "range": "0.18 eV, 18% of their mean size (0.02 eV without RPBE)", "signs": "agree"}, "rates": {"about": "By transition-state theory, at kT/h over the highest in free energy of the top and the two sides, with no tunnelling, diffusion or count of equivalent paths. Where two fragments meet, a constant is per site, and is to be multiplied by both coverages. The adsorbate's atoms vibrate harmonically on a rigid slab, with imaginary modes and those under 50 cm⁻¹ raised to that, which understates the entropy of what is loosely bound.", "°C": [200, 300, 400], "forward": {"rev-vdW-DF2_zero_point_change_to_the_top_eV": -0.05, "rev-vdW-DF2_prefactor_over_the_top_at_300_°C_per_s": "6.1e+11", "log10_rate_constant_per_s": {"rev-vdW-DF2": [1.0, 2.8, 4.1], "r²SCAN+rVV10": [0.8, 2.6, 4.0], "optB88-vdW": [0.8, 2.7, 4.0], "RPBE": [-0.9, 1.3, 2.8], "range": [1.9, 1.5, 1.3], "range_without_RPBE": [0.2, 0.2, 0.1]}}, "backward": "In every method its free energy only falls, so it's at the theory's ceiling of kT/h, about 1e13 per s."}, "in_rev-vdW-DF2": {"apart": {"CH3O*": "O to 1 Hf", "NH3*": "N to 1 Hf", "CH3OH*": "O to 1 Hf", "NH2*": "N to 2 Hf"}, "along_the_path": {"before": {"eV_against_the_top_on_the_structures_mesh": -1.3, "parting_N6–H7_Å": 1.04, "forming_O5–H7_Å": 1.9, "bonded": "O to 1 Hf; N to 1 Hf"}, "top": {"eV_against_the_top_on_the_structures_mesh": 0.0, "parting_N6–H7_Å": 3.86, "forming_O5–H7_Å": 0.97, "bonded": "O to 1 Hf; N to 1 Hf"}, "after": {"eV_against_the_top_on_the_structures_mesh": -0.08, "parting_N6–H7_Å": 4.37, "forming_O5–H7_Å": 0.98, "bonded": "O to 1 Hf; N to 1 Hf"}}, "at_the_top": {"bonds_to_the_slab_Å": {"O5–Hf(s)": [2.29], "N6–Hf(s)": [2.1]}, "own_bonds_Å": {"C1–H2": 1.1, "C1–H3": 1.1, "C1–H4": 1.1, "C1–O5": 1.45, "O5–H7": 0.97, "N6–H8": 1.02, "N6–H9": 1.02}, "bader_charge_e": -0.71, "bader_charges_e": {"C1": 0.43, "H2": 0.01, "H3": 0.01, "H4": 0.07, "O5": -1.14, "N6": -1.26, "H7": 0.55, "H8": 0.31, "H9": 0.32}, "work_function_eV": {"clean": 2.87, "with_it": 2.48}, "d_band_centre_of_the_bonded_atoms_when_clean_eV": 1.44, "largest_move_of_a_slab_atom_Å": 0.29, "wavenumbers_cm-1": "323i 68 83 105 110 128 174 181 263 286 388 489 498 977 1062 1149 1283 1413 1428 1455 1483 2928 3006 3028 3390 3475 3561", "structure_Å": "C1 0.00 0.00 3.18; H2 -0.31 -0.28 4.19; H3 1.03 -0.34 3.00; H4 -0.10 1.09 3.03; O5 -0.86 -0.66 2.21; N6 -1.90 2.66 2.24; H7 -1.57 -1.17 2.64; H8 -2.44 2.04 2.85; H9 -1.63 3.48 2.80; Hf(s) -0.86 -0.48 -0.07; Hf(s) -1.88 2.58 0.15"}}, "notes": ["In RPBE the top lies below the reactants or the products, so the barrier is only the rise to the higher of those."], "notes_on_the_results": {"doubts": ["The minimum just before the top, with the reactants side by side, lies 0.27 eV below them apart, so the barrier from there is that much higher."]}, "run_times": ["a search for a fragment's poses with the learned potential PET-MAD (85 atoms): 92 s on 16 vCPUs (Intel Xeon).", "a search for a step's saddles with the learned potential PET-MAD (89 atoms): 864 s on 16 vCPUs (Intel Xeon).", "rev-vdW-DF2 search for a saddle and its ends in our DFT code, with the learned potential PET-MAD choosing the steps (89 atoms): 8,973 s on 16 vCPUs (Intel Xeon).", "rev-vdW-DF2 relaxation of a slab in our DFT code (80 atoms): 41 s on 16 vCPUs (AMD EPYC).", "rev-vdW-DF2 single point on a slab in our DFT code, with a search for lower electronic states, 3 runs (80 to 89 atoms): 50 to 641 s each on 16 vCPUs (AMD EPYC, Intel Xeon).", "r²SCAN+rVV10 single point on a slab in our DFT code, with a search for lower electronic states, 2 runs (80 to 89 atoms): 185 to 218 s each on 16 vCPUs (AMD EPYC).", "optB88-vdW single point on a slab in our DFT code, with a search for lower electronic states, 2 runs (80 to 89 atoms): 68 to 72 s each on 16 vCPUs (AMD EPYC).", "RPBE single point on a slab in our DFT code, with a search for lower electronic states, 2 runs (80 to 89 atoms): 60 to 61 s each on 16 vCPUs (AMD EPYC).", "searches for saddles and their ends with a learned potential, and not DFT (89 atoms): 15 s on one shared H100.", "rev-vdW-DF2 force constants of an adsorbate by finite differences in our DFT code, 2 runs (89 atoms): 771 to 968 s each on 16 vCPUs (Intel Xeon)."]}